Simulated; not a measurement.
{"formula": "Ca3Ir6P5", "space_group": "Pmmn", "property": "plasma frequency and Fermi velocity", "method": {"name": "r²SCAN", "program": "The DFT code and BoltzTraP2 26.3.1", "known_error": "In our tests on 28 metals, its plasma frequencies missed the measured ones by 13% in the median and were mostly too high, most of all in the magnets Fe and FeSn, at 1.7 and 2.6 times the measured."}, "notes": ["BoltzTraP2 interpolated the bands from 1428 irreducible k-points. The sums over the Fermi surface are at 300 K, without spin–orbit coupling. The plasma frequency is Drude's, unscreened. All electrons are taken to have one mean free path λ, which isn't calculated. Correlations that make electrons heavier are left out."], "structure": {"origin_choice": 2, "cell": {"a": 3.839, "b": 12.099, "c": 9.92}, "sites": [["Ca", "2a", 0.25, 0.25, 0.2293], ["Ca", "4e", 0.25, 0.6035, 0.2559], ["Ir", "2b", 0.25, 0.75, 0.0126], ["Ir", "2b", 0.25, 0.75, 0.5324], ["Ir", "4e", 0.25, 0.0808, 0.4758], ["Ir", "4e", 0.25, 0.5461, 0.891], ["P", "2a", 0.25, 0.25, 0.5988], ["P", "4e", 0.25, 0.13, 0.9761], ["P", "4e", 0.25, 0.5755, 0.6602]], "relaxed_in": "r²SCAN", "starting_structure": "a calculated one from the Alexandria database"}, "values": {"plasma_frequency_eV": 2.34, "rms_fermi_velocity_1e5_m_per_s": 3.2, "resistivity_times_mean_free_path_1e-16_ohm_m2": 32.4, "lowest_plasma_frequency_eV": 1.48, "highest_plasma_frequency_eV": 3.02, "resistivity_times_mean_free_path_along_best_axis_1e-16_ohm_m2": 19.5, "resistivity_times_mean_free_path_along_worst_axis_1e-16_ohm_m2": 73.7}, "ground_state": {"method": "r²SCAN", "program": "dft", "energy_above_hull_meV_per_atom": 80, "magnetic_order": "none"}, "notes_on_the_results": {"notes": ["The plasma frequency is 3.02 eV along a, 2.27 along b and 1.48 along c, with a root mean square of 2.34. On their own k-mesh, these sums have 0.34 states per eV and atom at the Fermi level.", "The resistivity times λ is 19.5 × 10⁻¹⁶ Ω m² along a, 35.9 along b and 73.7 along c, with a harmonic mean of 32.4."]}, "run_times": {"this_property": ["r²SCAN single point with band energies, 10 runs (28 atoms, 96 k-points): from 46 s (bands at 40 k-points) to 2.0 min (bands at 714 k-points) on 16 vCPUs (Intel Xeon), summing to 14 min.", "BoltzTraP2, band interpolation and Boltzmann transport, 5 runs (28 atoms, 10 bands): from 3 s (40 irreducible k-points) to 14 s (1,428 irreducible k-points) on 4 vCPUs (AMD EPYC), summing to 29 s.", "Together these used 3.7 vCPU-hours."]}}